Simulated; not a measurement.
{"formula": "K2TiSi3O9", "space_group": "P6_3/m", "property": "spin–orbit splittings at the band edges", "method": {"name": "r²SCAN with spin–orbit coupling", "program": "dft", "known_error": "In our tests on 11 semiconductors with no atom heavier than tellurium, r²SCAN's split-off energies were typically 5% under the measured ones (in Carrier and Wei, arXiv:cond-mat/0403409), while its gaps are usually too narrow, and its spin splittings have had only one test against measurement (Sakano et al., arXiv:1205.3005)."}, "notes": ["The bands, and so the gap, were made self-consistent with spin–orbit coupling, with no atom moved.", "The crystal has an inversion, which with time reversal keeps every level twofold, so no band's spins are split.", "The remaining notes are on the crystal's structure and ground state.", "In a wide-gap oxide of Ti, V, Nb, Ta, Mo or W, the gap in r²SCAN is typically 0 to 15% below the measured edge of absorption, by our tests."], "structure": {"cell": {"a": 6.772, "c": 9.965}, "sites": [["K", "4f", "1/3", "2/3", 0.0552], ["Ti", "2b", 0, 0, 0], ["Si", "6h", 0.3765, 0.126, 0.25], ["O", "6h", 0.4857, 0.4042, 0.25], ["O", "12i", 0.017, 0.7729, 0.6126]], "relaxed_in": "r²SCAN", "starting_structure": "a measured one from the Crystallography Open Database"}, "values": {"r²SCAN_gap_without_the_coupling_eV": 3.84, "r²SCAN_gap_with_the_coupling_eV": 3.84, "valence_top_at": "M", "conduction_bottom_at": "Γ", "valence_spin_splitting_meV": 0, "valence_spin_splitting_coefficient_α_eV_Å": 0, "conduction_spin_splitting_meV": 0, "conduction_spin_splitting_coefficient_α_eV_Å": 0}, "ground_state": {"method": "r²SCAN", "program": "dft", "energy_above_hull_meV_per_atom": 0, "magnetic_order": "none"}, "notes_on_the_results": {"notes": ["Without the coupling, neither edge is a threefold level that lies clear of the other bands, so no split-off energy is given."]}, "run_times": {"this_property": ["r²SCAN+SOC single point with band energies (30 atoms, 48 k-points, with a search for the band edges over many further k-points): 19 s on 16 vCPUs (AMD EPYC)."]}}